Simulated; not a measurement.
{"formula": "KLaMo2O8", "space_group": "P-3m1", "property": "electric field gradients and quadrupole couplings", "method": {"name": "r²SCAN", "program": "dft", "known_error": "In our tests on 74 crystals, 83 quadrupole couplings of various elements lay typically 10% from the measured ones, and within 25% four times in five, though small ones can be far off."}, "notes": ["The gradients are for atoms at rest. Vzz is the tensor's principal value of largest size. A coupling is the size of eQVzz/h, for the isotope's tabulated quadrupole moment Q (Stone, IAEA, INDC(NDS)-0833, 2021). A site's number counts its element's sites in the structure's order.", "The remaining notes are on the crystal's structure and ground state.", "In a wide-gap oxide of Ti, V, Nb, Ta, Mo or W, the gap in r²SCAN is typically 0 to 15% below the measured edge of absorption, by our tests."], "caution": "The crystal's structure or ground state is in some doubt; see the notes after the results.", "structure": {"cell": {"a": 6.064, "c": 7.572}, "sites": [["K", "1a", 0, 0, 0], ["La", "1b", 0, 0, 0.5], ["Mo", "2d", "1/3", "2/3", 0.2153], ["O", "2d", "1/3", "2/3", 0.9881], ["O", "6i", 0.173, 0.827, 0.2932]], "relaxed_in": "r²SCAN", "starting_structure": "a calculated one from the Open Quantum Materials Database"}, "values": {"sites": {"K": {"Vzz_1e21_V_per_m2": -1.98, "asymmetry": 0.0, "isotope": "39K", "quadrupole_coupling_size_MHz": 2.89, "highest_NQR_line_MHz": 1.45}, "La": {"Vzz_1e21_V_per_m2": -14.8, "asymmetry": 0.0, "Vzz_axis": "along c", "isotope": "139La", "quadrupole_coupling_size_MHz": 73.6, "highest_NQR_line_MHz": 15.8}, "Mo": {"Vzz_1e21_V_per_m2": 0.32, "asymmetry": 0.0, "isotope": "95Mo", "quadrupole_coupling_size_MHz": 0.169, "highest_NQR_line_MHz": 0.051}, "O1": {"Vzz_1e21_V_per_m2": 0.179, "asymmetry": 0.0, "isotope": "17O", "quadrupole_coupling_size_MHz": 0.111, "highest_NQR_line_MHz": 0.033}, "O2": {"Vzz_1e21_V_per_m2": 2.34, "asymmetry": 0.41, "isotope": "17O", "quadrupole_coupling_size_MHz": 1.45, "highest_NQR_line_MHz": 0.422}}}, "ground_state": {"method": "r²SCAN", "program": "dft", "energy_above_hull_meV_per_atom": 64, "magnetic_order": "none"}, "notes_on_the_results": {"notes": ["The remaining notes are on the crystal's structure and ground state.", "The crystal lies 64 meV per atom above another structure of this formula, one from our own calculations in space group I-4."]}, "run_times": {"this_property": ["r²SCAN single point with electric field gradients (12 atoms, 144 k-points): 8 s on 4 vCPUs (AMD EPYC)."]}}